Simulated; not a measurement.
{"formula": "Ti3VSb2(PO4)6", "space_group": "R3", "property": "band gap", "method": {"name": "HSE06, without phonons or spin–orbit coupling, but for the values that name the coupling", "program": "dft", "known_error": "In our tests on seven magnetic oxides of Ti or V, HSE06's gap was 0.9 to 2.2 eV wider than the measured one."}, "notes": ["The least direct gap is taken within one spin.", "HSE06 can hold up moments and open a false gap in a compound that is really a metal, as many with one d electron or a mixed valence are.", "That is with the moments along c, and is only an estimate, since a magnet's band edges may be other states in the two methods.", "Coordinates of k are in the reciprocal axes of the conventional cell.", "The remaining notes are on the crystal's structure and ground state.", "r²SCAN+U can choose the wrong magnetic order, or give one to a crystal that really has none."], "caution": "The crystal's structure or ground state is in some doubt; see the notes after the results.", "structure": {"cell": {"a": 8.669, "c": 22.238}, "sites": [["Ti", "3a", 0, 0, 0], ["Ti", "3a", 0, 0, 0.2015], ["Ti", "3a", 0, 0, 0.5045], ["V", "3a", 0, 0, 0.7039], ["Sb", "3a", 0, 0, 0.3686], ["Sb", "3a", 0, 0, 0.8612], ["P", "9b", 0.0015, 0.7122, 0.0976], ["P", "9b", 0.0373, 0.3683, 0.2639], ["O", "9b", 0.019, 0.2097, 0.5404], ["O", "9b", 0.0208, 0.8088, 0.0387], ["O", "9b", 0.019, 0.8241, 0.1526], ["O", "9b", 0.0305, 0.8321, 0.7684], ["O", "9b", 0.1366, 0.442, 0.3215], ["O", "9b", 0.1589, 0.4864, 0.9219], ["O", "9b", 0.1703, 0.6839, 0.0987], ["O", "9b", 0.1756, 0.4837, 0.5983]], "relaxed_in": "r²SCAN+U (U = 1.4 eV on Ti and 1 eV on V)", "starting_structure": "a calculated one from the Alexandria database"}, "values": {"band_gap_eV": 0.97, "gap_type": "indirect, but nearly direct", "valence_top_at": "zone-boundary point k = (0, 0, 1.5)", "conduction_bottom_at": "zone-boundary point k = (0.5, 0, 0.5)", "least_direct_gap_eV": 0.98, "least_direct_gap_at": "zone-boundary point k = (0.5, 0, 0.5)", "band_gap_with_spin_orbit_eV": 0.96, "sizes_of_the_largest_moments_within_atomic_spheres_μB": {"V": 2.28, "Ti": 0.69}}, "ground_state": {"method": "r²SCAN+U", "program": "dft", "energy_above_hull_meV_per_atom": 83, "band_gap_eV": 0.34, "band_gap_with_spin_orbit_eV": 0.32, "magnetic_order": "ferrimagnetic", "kind_of_order_is_decided_in_this_method": false}, "notes_on_the_results": {"notes": ["Both edges belong to the majority spin.", "The gap with spin–orbit coupling is HSE06's, less the 0.01 eV that the coupling takes from the gap in r²SCAN+U on this structure.", "The coupling changes the ground state's gap by at most a third, and on average narrows its direct gaps by under a third of the least one, so the bands are taken not to be inverted by it.", "The remaining notes are on the crystal's structure and ground state.", "The magnetic order is undecided, since the lowest states are too close to rank with confidence."]}, "run_times": {"this_property": ["HSE06 single point with band energies, 2 runs (36 atoms, 3×3×3 k-mesh, bands at 8 k-points, spin-polarised): 3.4 to 3.8 min each on 32 vCPUs (AMD EPYC).", "PBEsol+U single point, 2 runs (36 atoms, 8 k-points, spin-polarised): 28 to 43 s each on 4 vCPUs (AMD EPYC).", "PBEsol+U search for the lowest filling of the orbitals (36 atoms, 8 k-points, spin-polarised, light settings): 3.2 min on 4 vCPUs (AMD EPYC).", "Together these used 4.1 vCPU-hours."]}}